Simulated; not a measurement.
{"molecule": "MoCp(NH2)", "what": "The cross section and rate for the ionisation of amido(cyclopentadienyl)molybdenum by electrons, with its polarisability, in the gas", "formula": "C5H7MoN", "ligands": {"Cp": "cyclopentadienyl", "NH2": "amido"}, "about": "Each species is calculated as one molecule in vacuum, in its lowest form found. Molecules are chosen to fill series, and some have never been made.", "series": ["The ions of MCp(NH2), in the gas", "The ions of Mo(NH2)X, in the gas", "The ions of MoCpX, in the gas", "The ions of MoCpₙ(NH2), in the gas", "The ions of MoCp₂₋ₙ(NH2)ₙ, in the gas", "The ions of MoCp(NH2)ₙ, in the gas"], "method": {"structure": "The lowest form found of the neutral, a triplet, from starts that the learned potential OrbMol-v2 proposed. It was relaxed in ωB97X-D3(BJ), in PySCF.", "cross_section": "The binary-encounter-Bethe (BEB) model of Kim and Rudd (Phys. Rev. A 50, 3954), a formula with no fitted constant, on the binding and kinetic energies of Hartree–Fock orbitals from PySCF 2.15.1. Those are in def2-TZVP. The level with the largest share (97%) of the orbital that ωB97X-D3(BJ)'s ion lacks is moved to ωB97M-V's vertical ionisation energy, as is any that lies above that, and the others keep Hartree–Fock's energies, which are often too deep. The rates depend strongly on those levels, so they're rougher than the peak. It's the total over all the ions that a collision gives, but leaves out excitation followed by autoionisation. Orbitals of like energies are listed together. Atoms beyond Ne have that basis uncontracted, and SBKJC core potentials, after Huo and Kim (Chem. Phys. Lett. 319, 576). Ionisation from those cores is left out.", "on_G₀W₀'s_levels": "The same sum, on ωB97X-D3(BJ)'s orbitals in that basis, with their binding energies from PySCF's G₀W₀ (density-fitted, by analytic continuation), and with no level moved. Each estimates a band of the photoelectron spectrum, without spin–orbit coupling, though beyond about 20 eV a real band often breaks up into satellites. Levels that DFT puts deeper than 40 eV only keep DFT's energies, and are marked so. A level's make-up is Löwdin's, in the free atoms' orbitals. Each spin has levels of its own, which only roughly stand for the ion's multiplets.", "dipole_and_polarisability": "ωB97M-V without its VV10 term, in PySCF, with all electrons in x2c-TZVPPall and diffuse functions. The polarisability is the electronic part alone, from the dipole in small static fields."}, "checks_against_measurements": ["On 1 measured peak cross section of a transition metal's compound, BEB on Hartree–Fock's levels is off by 0.30 Å² (2.0%), but that is too few to judge. BEB on G₀W₀'s levels is off by 9.7%.", "The rates, and the cross sections away from the peak, aren't checked.", "On 23 measured first photoelectron bands of transition metals' compounds (mostly closed shells), G₀W₀ is off by a mean of 0.25 eV (2.6%) and at most 0.7 eV, which passes the limit of 5% that was set beforehand. Their deeper levels aren't checked.", "On 16 measured polarisabilities (of hydrides, halides, three metallocenes and OsO4), ωB97M-V is off by a mean of 0.31 Å³ (3.6%), which passes the limit of 6% that was set beforehand, as do its trends. It had no case like this one, so this counts as unchecked."], "vertical_ionisation_energy_eV": {"ωB97M-V": 6.2, "PBE0-D3(BJ)": 6.08, "r²SCAN-D4": 6.07, "B2GP-PLYP-D3(BJ)": 6.19, "CCSD(T)": 6.22}, "Hartree–Fock_orbitals_[binding_eV,kinetic_eV,electrons]": [[6.8, 44.4, 1, "moved to the ionisation energy"], [8.1, 42.0, 1], [8.4, 48.5, 1], [8.8, 42.4, 1], [9.4, 41.7, 1], [9.5, 33.2, 2], [9.9, 34.0, 1], [10.6, 36.5, 2], [13.4, 38.0, 2], [14.4, 36.3, 4], [14.9, 33.6, 2], [15.3, 33.5, 4], [16.7, 34.7, 2], [19.4, 26.2, 2], [20.2, 35.5, 4], [26.3, 41.3, 4], [29.1, 50.3, 2], [31.8, 39.2, 2], [47.3, 50.5, 2], [48.3, 48.5, 1], [51.0, 49.4, 3], [79.3, 32.9, 1], [81.8, 32.5, 1], [305.8, 435.9, 10], [421.9, 601.9, 2]], "BEB_cross_section_Å²": {"8 eV": 0.296, "10 eV": 1.09, "12 eV": 2.53, "15 eV": 4.65, "20 eV": 8.58, "30 eV": 14.1, "50 eV": 18.5, "70 eV": 19.4, "100 eV": 18.8, "200 eV": 14.9, "500 eV": 8.72, "1000 eV": 5.29}, "its_peak": {"eV": 72, "Å²": 19.4}, "BEB_rate_coefficient_for_Maxwellian_electrons_m³_per_s": {"kT = 2 eV": {"value": 1.5e-15, "with_the_methods'_highest_and_lowest_ionisation_energies": [1.4e-15, 1.5e-15]}, "kT = 3 eV": {"value": 7.6e-15, "with_the_methods'_highest_and_lowest_ionisation_energies": [7.6e-15, 7.8e-15]}, "kT = 5 eV": {"value": 3.6e-14, "with_the_methods'_highest_and_lowest_ionisation_energies": [3.6e-14, 3.7e-14]}, "kT = 10 eV": {"value": 1.5e-13, "with_the_methods'_highest_and_lowest_ionisation_energies": [1.5e-13, 1.5e-13]}}, "on_G₀W₀'s_levels": {"G₀W₀_levels_[binding_eV,kinetic_eV,electrons,make-up]": [[5.9, 45.2, 1, "82% Mo 4d"], [6.7, 40.5, 1, "61% Mo 4d, 23% Mo 5s"], [6.8, 46.8, 1, "86% Mo 4d"], [7.0, 49.0, 1, "87% Mo 4d"], [8.9, 36.5, 2, "52% N 2p, 43% C 2p"], [9.3, 34.6, 1, "80% C 2p"], [9.6, 35.4, 1, "77% C 2p"], [10.0, 37.3, 2, "39% C 2p, 34% N 2p"], [12.1, 41.4, 2, "44% N 2p, 34% C 2p"], [13.1, 36.8, 4, "77% C 2p"], [13.7, 33.4, 4, "63% C 2p"], [13.9, 34.2, 2, "68% C 2p, 27% H 1s"], [15.7, 35.5, 2, "62% N 2p, 31% H 1s"], [17.5, 26.6, 2, "53% C 2p, 29% H 1s"], [18.0, 36.4, 4, "48% C 2p, 26% C 2s"], [22.5, 42.1, 4, "54% C 2s, 28% C 2p"], [25.2, 51.1, 2, "61% N 2s, 30% H 1s"], [26.8, 39.8, 2, "60% C 2s, 23% C 2p"], [43.0, 50.4, 2, "98% Mo 4p", "DFT's"], [44.4, 49.5, 3, "97% Mo 4p", "DFT's"], [45.5, 49.1, 1, "95% Mo 4p", "DFT's"], [71.2, 33.1, 2, "96% Mo 4s", "DFT's"], [279.8, 435.5, 10, "99% C 1s", "DFT's"], [391.0, 601.4, 2, "100% N 1s", "DFT's"]], "BEB_cross_section_Å²": {"8 eV": 0.827, "10 eV": 2.18, "12 eV": 3.95, "15 eV": 6.81, "20 eV": 11.5, "30 eV": 17.7, "50 eV": 22.2, "70 eV": 22.9, "100 eV": 22.0, "200 eV": 17.1, "500 eV": 9.94, "1000 eV": 6.0}, "its_peak": {"eV": 68, "Å²": 22.9}, "BEB_rate_coefficient_for_Maxwellian_electrons_m³_per_s": {"kT = 2 eV": 2.6e-15, "kT = 3 eV": 1.2e-14, "kT = 5 eV": 5.1e-14, "kT = 10 eV": 2e-13}, "agreement": "Its first level, at 5.93 eV, is 4% below ωB97M-V's vertical ionisation energy. Its peak is 18% above that on Hartree–Fock's levels, and its rate at kT = 3 eV is 58% above theirs."}, "in_ωB97M-V": {"dipole_moment_D": 0.64, "mean_polarisability_Å³": 15.4}, "atoms_in_ωB97X-D3(BJ)_Å": "Mo 0.000 0.000 0.000; C 0.002 -2.152 -0.490; C 0.518 -1.343 -1.579; C 1.757 -0.750 -1.114; C 1.982 -1.200 0.220; C 0.919 -2.050 0.599; H -0.891 -2.776 -0.516; H 0.125 -1.303 -2.594; H 2.429 -0.120 -1.697; H 2.809 -0.898 0.863; H 0.795 -2.508 1.581; N -1.235 1.538 0.024; H -1.824 1.946 -0.688; H -1.357 2.070 0.882", "run_times": ["ωB97X-D3(BJ) relaxations of a neutral species, with its vibrations, and its single points in four functionals and with spin–orbit coupling, and its ions at that structure, its Hartree–Fock orbitals and its dipole in small fields, in PySCF (14 atoms): 1,666 s on 8 vCPUs (Intel Xeon).", "ωB97X-D3(BJ) single points of a neutral and its cation, with the neutral's Hartree–Fock orbitals and G0W0 levels, in PySCF (14 atoms): 127 s on 8 vCPUs (Intel Xeon)."]}